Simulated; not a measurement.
{"formula": "CrCl2", "space_group": "Pnnm", "property": "infrared spectrum", "method": {"name": "r²SCAN+U (U = 1 eV on Cr), from the harmonic vibrations at Γ and the Born charges, with those charges from Berry phases, and with the electronic permittivity in HSE06", "program": "dft", "known_error": "In our tests of r²SCAN on 200 measured infrared and Raman lines of 41 crystals, half of the frequencies were within 1.6% and nine in ten within 7%, soft ones worst, but no intensity was compared with a measurement; none of those tests was on a magnet."}, "notes": ["In our tests HSE06's electronic permittivity was 5% below the measured one in MnO, and 7 to 25% below PBEsol+U's in four oxides.", "By symmetry, the optical modes are 2Ag + 2B1g + B2g + B3g, seen in Raman spectra alone; B1u + 3B2u + 3B3u, seen in infrared spectra alone; and 2Au, seen in neither.", "Only a few kinds of bond are examined in naming a mode's motion, so it may also stretch others.", "The magnetic order has less symmetry than the atoms, and the modes are averaged over its domains, so any splitting that it causes is left out.", "The lines are at their harmonic, transverse frequencies. Stability away from Γ wasn't calculated. Intensities are areas, averaged over directions and for a mole of the formula as it's written. A relative one has the largest as 100, and is null where symmetry forbids the line. Brackets give the direction of the field that is absorbed. Only the main shares of the kinetic energy are given.", "The remaining notes are on the crystal's structure and ground state.", "In our tests on five chlorides and bromides, the gap in r²SCAN with a U was up to 1.5 eV too narrow.", "r²SCAN+U can choose the wrong magnetic order, or give one to a crystal that really has none."], "caution": "The crystal's structure or ground state is in some doubt; see the notes after the results.", "values": {"infrared_active_lines": 7, "strongest_line_cm-1": 303, "its_intensity_km_per_mol": 216, "total_intensity_km_per_mol": 403, "highest_polar_longitudinal_frequency_cm-1": 367, "lines": [{"frequency_cm-1": 57, "symmetry": "Ag", "relative_intensity": null, "raman_active": true, "kinetic_energy": "Cl 100%"}, {"frequency_cm-1": 61, "symmetry": "Au", "relative_intensity": null, "raman_active": false, "kinetic_energy": "Cl 53%, Cr 47%"}, {"frequency_cm-1": 74, "symmetry": "B2u (∥ b)", "relative_intensity": 6, "raman_active": false, "kinetic_energy": "Cl 50%, Cr 50%"}, {"frequency_cm-1": 77, "symmetry": "B3u (∥ a)", "relative_intensity": 12, "raman_active": false, "kinetic_energy": "Cr 83%, Cl 17%"}, {"frequency_cm-1": 107, "symmetry": "B1g", "relative_intensity": null, "raman_active": true, "kinetic_energy": "Cl 100%"}, {"frequency_cm-1": 116, "symmetry": "B2u (∥ b)", "relative_intensity": 20, "raman_active": false, "kinetic_energy": "Cl 50%, Cr 50%"}, {"frequency_cm-1": 131, "symmetry": "B3u (∥ a)", "relative_intensity": 4, "raman_active": false, "kinetic_energy": "Cl 83%, Cr 17%"}, {"frequency_cm-1": 207, "symmetry": "B2g", "relative_intensity": null, "raman_active": true, "kinetic_energy": "Cl 100%"}, {"frequency_cm-1": 207, "symmetry": "B3g", "relative_intensity": null, "raman_active": true, "kinetic_energy": "Cl 100%"}, {"frequency_cm-1": 252, "symmetry": "Ag", "relative_intensity": null, "raman_active": true, "kinetic_energy": "Cl 100%"}, {"frequency_cm-1": 279, "symmetry": "B1g", "relative_intensity": null, "raman_active": true, "kinetic_energy": "Cl 100%"}, {"frequency_cm-1": 303, "symmetry": "B1u (∥ c)", "relative_intensity": 100, "raman_active": false, "kinetic_energy": "Cr 58%, Cl 42%", "motion": "stretches Cr–Cl"}, {"frequency_cm-1": 309, "symmetry": "Au", "relative_intensity": null, "raman_active": false, "kinetic_energy": "Cr 53%, Cl 47%", "motion": "stretches Cr–Cl"}, {"frequency_cm-1": 340, "symmetry": "B3u (∥ a)", "relative_intensity": 28, "raman_active": false, "kinetic_energy": "Cr 57%, Cl 43%", "motion": "stretches Cr–Cl"}, {"frequency_cm-1": 342, "symmetry": "B2u (∥ b)", "relative_intensity": 17, "raman_active": false, "kinetic_energy": "Cr 58%, Cl 42%", "motion": "stretches Cr–Cl"}]}, "structure": {"cell": {"a": 6.046, "b": 6.71, "c": 3.472}, "sites": [["Cr", "2a", 0, 0, 0], ["Cl", "4g", 0.2765, 0.3607, 0]], "relaxed_in": "r²SCAN+U (U = 1 eV on Cr)", "starting_structure": "a measured one from the Crystallography Open Database"}, "ground_state": {"method": "r²SCAN+U", "program": "dft", "energy_above_hull_meV_per_atom": 0, "magnetic_order": "antiferromagnetic"}, "notes_on_the_results": {"notes": ["The Born charges, as means over directions and each element's atoms, are 1.94 for Cr and −0.97 for Cl. A line's dipole needn't follow from the mean Born charges, since their principal values run from 1.48 to 2.58 for Cr and from −1.29 to −0.45 for Cl.", "The remaining notes are on the crystal's structure and ground state.", "The lowest calculated mixture of competing phases rests on the fitted energy of Cr, with which that metal's compounds are usually off by 0.1 eV for each of its atoms, and seldom by over 0.3. Alloys and other metal-rich compounds of Cr are left out in r²SCAN+U, and one of them might lower the mixture.", "In its magnetic order, a distortion strains the crystal by up to 0.6%, which is averaged out in the structure that is given."]}, "run_times": {"this_property": ["r²SCAN+U finite-difference Γ-point phonons with their ground state (12 atoms, 60 k-points, spin-polarised): 71 s on 16 vCPUs (AMD EPYC).", "r²SCAN+U single point with Berry-phase polarisation, 10 runs (12 atoms, 100 k-points, spin-polarised): 9 to 67 s each on 16 vCPUs, summing to 3.4 min.", "HSE06 single point (12 atoms, 16 k-points, spin-polarised): 1.7 min on 16 vCPUs (AMD EPYC).", "HSE06 DFPT permittivity and Born charges with their ground state (12 atoms, 16 k-points, further k-points of its own for the field's response, spin-polarised): 77 s on 32 vCPUs (AMD EPYC).", "Together these used 2.4 vCPU-hours."]}}